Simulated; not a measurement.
{"formula": "SrIrIn2", "space_group": "Cmcm", "property": "relaxed structure and formation energy", "method": {"name": "r²SCAN", "program": "dft", "known_error": "On alloys and other crystals with few anions or none in our tests, it missed measured formation enthalpies by 0.05 eV per atom and volumes by 1.5% on average."}, "notes": ["A learned potential took the relaxation's first steps, and DFT finished it. No distortion of lower symmetry was looked for, except any that an order of spins or orbitals brings, so the crystal may be unstable against one.", "The values with spin–orbit coupling rest on a further run, with no atom moved. All the others leave it out.", "The hull is built from a list of measured and predicted phases of these elements, in the same method. Most of those were relaxed by a learned potential and then loosely by DFT, which in a few left the potential's cell as it was.", "In our tests the cohesive energies of 22 transition metals missed by 0.4 eV per atom on average, and a compound carries its elements' errors in proportion.", "The states at the Fermi level are averaged over about 0.1 eV.", "Our list of phases has no other structure of this formula, so none was compared."], "values": {"formation_energy_eV_per_atom": -0.526, "energy_above_hull_meV_per_atom": 0, "cohesive_energy_eV_per_atom": 3.96, "band_gap_eV": 0.0, "states_at_fermi_level_per_eV_per_atom": 0.49, "unenhanced_sommerfeld_coefficient_mJ_per_K2_per_mol_of_atoms": 1.16, "density_g_per_cm3": 8.71, "volume_Å3_per_atom": 24.27, "magnetic_order": "none", "formation_energy_with_spin_orbit_eV_per_atom": -0.517, "band_gap_with_spin_orbit_eV": 0.0, "states_at_fermi_level_with_spin_orbit_per_eV_per_atom": 0.51, "dimensions_of_bonding": 3, "is_polar": false, "nearest_neighbours_Å": {"Ir–In": 2.78, "Sr–Ir": 3.08}, "neighbours": {"Sr": "3 Ir (1 at 3.08 and 2 at 3.30 Å) and 10 In (4 at 3.45, 2 at 3.51 and 4 at 3.61 Å)", "Ir": "6 In (4 at 2.78 and 2 at 2.79 Å) and 3 Sr (1 at 3.08 and 2 at 3.30 Å)", "In": "3 Ir (2 at 2.78 and 1 at 2.79 Å), 4 In (1 at 3.12, 2 at 3.13 and 1 at 3.59 Å) and 5 Sr (2 at 3.45, 1 at 3.51 and 2 at 3.61 Å)"}, "lowest_mixture_of_other_formulas": [{"formula": "SrIr2In2", "space_group": "I4/mmm", "share_of_atoms": 0.625, "formation_energy_eV_per_atom": -0.427, "structure_is_from": "OQMD"}, {"formula": "SrIn2", "space_group": "P6_3/mmc", "share_of_atoms": 0.375, "formation_energy_eV_per_atom": -0.621, "structure_is_from": "the Materials Project"}], "energy_above_that_mixture_meV_per_atom": -27}, "structure": {"cell": {"a": 4.395, "b": 11.094, "c": 7.965}, "sites": [["Sr", "4c", 0, 0.0594, 0.25], ["Ir", "4c", 0, 0.7813, 0.25], ["In", "8f", 0, 0.3429, 0.054]], "relaxed_in": "r²SCAN", "before_relaxation": {"source": "a calculated one from the Materials Project", "space_group": "Cmcm", "cell": {"a": 4.358, "b": 11.095, "c": 8.057}, "sites": [["Sr", "4c", 0, 0.0605, 0.25], ["Ir", "4c", 0, 0.7819, 0.25], ["In", "8f", 0, 0.3433, 0.0537]]}}, "notes_on_the_results": {"notes": ["The formation energy is relative to fcc Sr (ferromagnetic in r²SCAN, unlike the real metal; the moments lower it by about 8 meV per atom), fcc Ir and tetragonal In.", "The relaxed crystal is itself among the listed phases, one from the Materials Project, and the Materials Project or the COD lists a sample in its space group.", "No lower state came from starting with parallel or opposed spins."]}, "run_times": {"relaxation_and_ground_state": ["r²SCAN single point, 6 runs (8 atoms): from 13 s (48 k-points, spin-polarised) to 1.9 min (192 k-points, spin-polarised, light settings) on 4 vCPUs, summing to 4.3 min.", "r²SCAN single point, 4 runs (16 atoms, 96 k-points, spin-polarised, light settings): 28 to 55 s each on 16 vCPUs, summing to 2.6 min.", "r²SCAN relaxation, 2 runs (8 atoms): 29 s (240 k-points, 8 steps) and 47 s (480 k-points, 5 steps) on 16 vCPUs.", "r²SCAN single point with band energies (8 atoms, 240 k-points, bands at 217 k-points): 7 s on 16 vCPUs (AMD EPYC).", "r²SCAN single point with density of states (8 atoms, 108 k-points, 864-point k-mesh for the density of states): 20 s on 16 vCPUs (Intel Xeon).", "r²SCAN+SOC single point with density of states (8 atoms, 108 k-points, 864-point k-mesh for the density of states): 2.3 min on 16 vCPUs (AMD EPYC).", "Together these used 2.1 vCPU-hours."]}}